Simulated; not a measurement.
{"formula": "Al2SiO", "space_group": "I-42d", "property": "Seebeck coefficient against doping and temperature", "of": {"carriers": "electrons"}, "method": {"name": "Boltzmann equation at a constant relaxation time, on r²SCAN's bands with spin–orbit coupling", "program": "The DFT code and BoltzTraP2 26.3.1", "known_error": "In our tests on six undoped semimetals at 300 K, it had the wrong sign in four, and missed the measured coefficients by 9 to 177 μV/K. In later tests with the DFT code on ScAs and WSi₂, whose bands overlap by over 1 eV, it had the right signs, and missed their small coefficients by up to 7 μV/K. Our only test on a doped crystal whose bands overlap by over 0.1 eV in r²SCAN was Cu₃SbSe₄, which is really a semiconductor, and there it missed measured coefficients by up to 340 μV/K."}, "notes": ["BoltzTraP2 interpolated the bands from 477 k-points that symmetry leaves distinct, and misses further points near the edges by about 1 meV.", "Each mass is that of one parabolic band with as many electrons and the same conductivity or Seebeck coefficient. Those are of the electrons alone, and count the undoped crystal's own among them.", "The values without an axis are for grains of all orientations side by side.", "While one sign of carrier conducts, the coefficient depends on how the relaxation time changes with energy, and not on its length. The second set of values has scattering in proportion to the density of states, which in doped crystals missed measurements by more, nearly always falling short, and sometimes had the wrong sign. Among undoped semimetals it had the measured sign in CoSi, NbP, NbAs, TaAs and ScAs, but on r²SCAN's bands not in Fe₂VAl.", "Doping only moves the Fermi level in the static crystal's bands, which is crude at 10²¹ per cm³. Phonon drag and polarons are left out, and whether the crystal can be so doped or so heated isn't calculated."], "caution": "Some of these results are doubtful; see the notes after them.", "values": {"net_doping_per_cm3": [1e+18, 1e+19, 1e+20, 1e+21], "seebeck_coefficient_microvolt_per_K": {"300 K": [18, 18, 12, -15], "600 K": [26, 25, 14, -31], "900 K": [27, 26, 14, -45]}, "seebeck_coefficient_with_scattering_by_density_of_states_microvolt_per_K": {"300 K": [-12, -14, -26, 0], "600 K": [-33, -34, -41, 5], "900 K": [-36, -37, -38, 4]}, "seebeck_coefficient_by_axis_microvolt_per_K": {"a": {"300 K": [23, 22, 17, -22], "600 K": [32, 32, 21, -40], "900 K": [33, 32, 19, -55]}, "c": {"300 K": [6, 5, 0, 7], "600 K": [8, 7, -3, -3], "900 K": [12, 11, 1, -16]}}, "conductivity_over_relaxation_time_1e18_per_ohm_m_s": {"300 K": [31, 31, 29, 59], "600 K": [33, 33, 32, 58], "900 K": [37, 37, 36, 57]}, "conductivity_over_relaxation_time_by_axis_1e18_per_ohm_m_s": {"a": {"300 K": [34, 34, 31, 67], "600 K": [36, 36, 34, 66], "900 K": [40, 40, 39, 65]}, "c": {"300 K": [25, 25, 25, 42], "600 K": [27, 27, 27, 42], "900 K": [30, 30, 30, 41]}}, "undoped_seebeck_coefficient_microvolt_per_K": {"300 K": 18, "600 K": 26, "900 K": 27}, "undoped_seebeck_coefficient_with_scattering_by_density_of_states_microvolt_per_K": {"300 K": -12, "600 K": -33, "900 K": -36}, "undoped_seebeck_coefficient_by_axis_microvolt_per_K": {"a": {"300 K": 23, "600 K": 33, "900 K": 33}, "c": {"300 K": 6, "600 K": 8, "900 K": 12}}, "undoped_conductivity_over_relaxation_time_1e18_per_ohm_m_s": {"300 K": 31, "600 K": 33, "900 K": 37}, "undoped_conductivity_over_relaxation_time_by_axis_1e18_per_ohm_m_s": {"a": {"300 K": 34, "600 K": 36, "900 K": 40}, "c": {"300 K": 25, "600 K": 27, "900 K": 30}}, "undoped_carriers_of_each_sign_per_cm3": {"300 K": 1.9e+20, "600 K": 2.1e+20, "900 K": 2.5e+20}, "fermi_level_above_the_conduction_band_bottom_eV": {"300 K": [0.32, 0.32, 0.35, 0.71], "600 K": [0.33, 0.33, 0.36, 0.7], "900 K": [0.34, 0.35, 0.37, 0.69]}, "conductivity_mass_in_electron_masses": {"300 K": [0.29, 0.29, 0.3, 0.48], "600 K": [0.31, 0.31, 0.32, 0.49], "900 K": [0.33, 0.33, 0.34, 0.5]}, "seebeck_mass_in_electron_masses": {"300 K": [0.37, 0.37, 0.37, 0.49], "600 K": [0.38, 0.38, 0.39, 0.52], "900 K": [0.4, 0.4, 0.41, 0.55]}, "highest_power_factor_over_relaxation_time_1e10_W_per_m_K2_s": {"300 K": 1.7, "600 K": 5.6, "900 K": 12}, "doping_at_that_power_factor_per_cm3": {"300 K": 7e+20, "600 K": 8e+20, "900 K": 1e+21}, "seebeck_coefficient_at_that_power_factor_microvolt_per_K": {"300 K": -19, "600 K": -33, "900 K": -45}, "overlap_of_these_bands_eV": 0.43}, "structure": {"cell": {"a": 4.881, "c": 10.397}, "sites": [["Al", "8d", 0.3343, 0.25, 0.125], ["Si", "4a", 0, 0, 0], ["O", "4b", 0, 0, 0.5]], "relaxed_in": "r²SCAN", "starting_structure": "a guess, made by putting other elements into a known structure and scaling its cell"}, "ground_state": {"method": "r²SCAN", "program": "dft", "energy_above_hull_meV_per_atom": 430, "magnetic_order": "none"}, "notes_on_the_results": {"notes": ["The undoped crystal's own electrons and holes change the coefficient by 10 μV/K or more up to 10²⁰ per cm³ at 300 K, up to 10²⁰ at 600 K and up to 10²⁰ at 900 K, and the second set's often at heavier doping and lower temperature too. Those values, of which some even have their sign reversed, hang on the overlap, and on giving electrons and holes the same relaxation time. r²SCAN can close a real gap. HSE06 gives these bands no gap.", "The bands have an overlap of 0.43 eV, against an overlap of 0.43 eV without spin–orbit coupling. A narrow gap or an overlap can change much with the method, and these results with it.", "Within 0.3 eV of their bottom, the conduction bands have minima at a point near k = (0, 0, 0.64) (2 valleys). Here k is in the reciprocal axes of the conventional cell. Valleys with a barrier of under 15 meV between them count as one.", "If the real crystal has a gap, even HSE06 may leave it too narrow or closed, since the structure was relaxed without one, which can move the bonds that set it.", "The undoped values hang on the overlap, and the coefficient above all on the assumption that electrons and holes have the same relaxation time. At 300, 600 and 900 K the two sets disagree even in its sign, so the bands alone don't settle it.", "The highest power factor is sought among the dopings of 10¹⁷ to 10²¹ per cm³ that give the coefficient the carriers' own sign, and leave the Fermi level within 0.5 eV of the overlap. At 900 K it is still rising at one of those limits. At 300, 600 and 900 K its coefficient is under 100 μV/K in size, so the carriers' own conduction of heat would leave a poor thermoelectric.", "The remaining notes are on the crystal's structure and ground state.", "The crystal's relaxation moved far from the starting structure.", "The ground state's bands, in r²SCAN, touch or overlap only slightly, and that functional can close a real gap."]}, "run_times": {"this_property": ["r²SCAN+SOC single point with band energies, 4 runs (8 atoms, 400 k-points): from 9 s (bands at 12 k-points) to 18 s (bands at 257 k-points) on 16 vCPUs (AMD EPYC), summing to 53 s.", "BoltzTraP2, band interpolation and Boltzmann transport (8 atoms, 12 bands, 477 irreducible k-points): 36 s on 4 vCPUs (AMD EPYC).", "BoltzTraP2, band interpolation and search for valleys (8 atoms, 12 bands, 477 irreducible k-points): 28 s on 4 vCPUs (AMD EPYC).", "Together these used 18 vCPU-minutes."]}}